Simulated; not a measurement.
{"property": "hyperfine couplings of a paramagnetic defect, as ESR and ENDOR would see them", "host": "monoclinic ZrO₂", "formula": "ZrO2", "defect": "Li on a site of Zr", "symbol": "Li_Zr", "charge": -2, "spin_S": "1/2", "method": "Every coupling is calculated by DFT, and not measured, in the plane-wave PAW program VASP 6.6.1 (a patched build), with the tensors as in Szász, Hornos, Marsman and Gali (Phys. Rev. B 88, 075202). Each is under its method's name: the screened hybrid HSE06; DD-PBE0, an unscreened hybrid with a share of 1/ε∞ = 0.206 of exact exchange (with ε∞ from r²SCAN in our DFT code); the meta-GGA r²SCAN; or the GGA PBEsol. With less exact exchange a trapped carrier tends to spread further. The cell has 144 sites, on r²SCAN's lattice from our DFT code, with the Γ point alone, a cutoff of 435 eV and the PAW files Li_sv_GW, O and Zr_sv_GW. The starting structure and the spin came from an earlier search over sites, shapes and spins, in r²SCAN and HSE06 in our DFT code. HSE06 relaxed it at that spin, aiming at forces under 0.05 eV/Å. Each method was then made self-consistent at that one structure and spin, from HSE06's orbitals. The contact term includes VASP's perturbative term for the core's polarisation at O, which VASP finds with a GGA's potential in every method. It leaves out the frozen core's polarisation at Zr. The calculation is scalar-relativistic, with no spin–orbit coupling, and so has no g shift and no orbital term. It has no vibrations either. Nuclear spins, moments and abundances are from EasySpin's table, after Stone (IAEA INDC(NDS)-0658 and 0650).", "lab_check": "For nuclei other than transition-metal guests' own, the method passed its check against 73 measured couplings of 45 centres: HSE06's median error in a coupling's size was 7%, with 65 within 30%. DD-PBE0's was 7%, r²SCAN's 10% and PBEsol's 19%. HSE06's median error in 16 measured quadrupole couplings' sizes was 8%, and 58 of 71 centres had the point group of their source's model. Signs weren't checked, and many of the measured values were read from abstracts or from others' tables. Another 8 measured centres have no finished calculation.", "known_error": "In tests in HSE06 on a few centres, the largest coupling of the atom with the most spin changed by up to 7% in a cell twice as large (5 centres, in SiC, AlN, Si₃N₄ and HfO₂), by up to 3% with a higher cutoff and finer grids (9 centres), and by under 1% when relaxed further (10). In the first two of those tests, weaker couplings changed by up to 11% and 6%. All of those were at the Γ point. For five more centres in smaller cells of InGaZnO₄, In₂O₃ and ZnO, three of them at a mean-value point, the higher cutoff and finer grids changed none by over 4%. In narrower gaps the spin reaches further, and the errors are larger: for Se⁺ in Si, in PBEsol, 512 sites on a mesh changed the nearest Si's coupling by about 20%, and a weaker one by over a factor of two. Each PAW file was tested on a few small radicals or free ions, against all-electron X2C in PySCF in the same functional, with the coupling's operator by our own code. Each isotope below has VASP's error in a for the worst test with s-like spin, and for the worst with pure p or d spin, whose a comes from polarisation alone, where there was such a test. Those errors are percentages of the all-electron HSE06 value, and a positive one lies on the side away from zero. With p or d spin, much of r²SCAN's and PBEsol's difference from HSE06 in a is this error in the core's treatment, so b and the atoms' spins compare the functionals more fairly. The field gradients weren't tested in that way. Quadrupole couplings of B, Zn, Ga, Ge and In may be somewhat off. Searching 47 defects again, with three times the random moves, found a state that was over 0.1 eV lower at 5 of their 154 stable charges (3%), all in oxides.", "definitions": "Couplings are for H = S·A·I, with the state's whole spin S, and include the sign of the isotope's magnetic moment. The isotropic part a is the contact term. The axial part b is half of the dipolar principal value of largest size, so an axial tensor has a + 2b along its axis and a − b across it. At g = 2, 28.0 MHz splits a line by 1 mT. Vzz is the electric field gradient's principal value of largest size, and η is |Vxx − Vyy|/|Vzz|. In the methods other than HSE06, b and Vzz are from the principal values whose axes lie nearest to HSE06's. An atom's spin is the net spin, in electrons, of all the space that is nearer to it than to any other atom, so a vacancy's is shared among its neighbours. The parts by angular momentum are those within its PAW sphere, which misses much of a diffuse orbital and can take in some of a neighbour's. Places are in Å from the defect's middle. They and the axes are in the Cartesian frame of the primitive cell below. A small v is a vacancy.", "notes": ["In the search this charge was never the lowest, at any Fermi level in the gap, so it would be seen only out of equilibrium, as after light or irradiation.", "The quadrupole coupling of Li may be somewhat too large. ", "A small a of Zr is rough, and wasn't used in finding the point group. The couplings were calculated with VASP's fine grid doubled. "], "structure_in_HSE06": {"in_words": "One Li lies 0.30 Å from a 7-fold site of Zr, with 6 O at 1.93 to 2.49 Å.", "atoms_as_element_x_y_z_spin": ["Li 0.00 0.00 0.00 0.00", "O -1.68 -0.93 -0.18 0.01", "O -0.67 0.95 -1.81 0.02", "O -1.10 1.66 0.89 0.90", "O 1.31 -1.43 -1.11 0.00", "O 0.86 -1.34 1.65 0.00", "O 1.83 1.41 -0.93 0.00", "O 1.35 1.40 1.94 0.00"]}, "spin_on_all_atoms_by_element": {"HSE06": {"Li": 0.0, "O": 1.03, "Zr": -0.03}, "DD-PBE0": {"Li": 0.0, "O": 1.03, "Zr": -0.03}, "r²SCAN": {"Li": 0.0, "O": 1.04, "Zr": -0.04}, "PBEsol": {"Li": 0.0, "O": 1.04, "Zr": -0.04}}, "isotopes": {"⁷Li": {"I": "3/2", "γ/2π_MHz/T": 16.548, "Q_barn": -0.04, "natural_abundance_percent": 92.41, "tests_on_radicals": {"with s-like spin": {"all_electron_a_in_HSE06_MHz": 385, "VASP's_error_percent": {"HSE06": -5, "r²SCAN": -7, "PBEsol": -4}}}}, "¹⁷O": {"I": "5/2", "γ/2π_MHz/T": -5.774, "Q_barn": -0.0256, "natural_abundance_percent": 0.038, "tests_on_radicals": {"with s-like spin": {"all_electron_a_in_HSE06_MHz": -275, "VASP's_error_percent": {"HSE06": 3, "r²SCAN": 15, "PBEsol": 6}}, "with pure p spin": {"all_electron_a_in_HSE06_MHz": -58.8, "VASP's_error_percent": {"HSE06": 5, "r²SCAN": 69, "PBEsol": 19}}, "VASP's_error_in_b_in_HSE06_percent": 2}}, "⁹¹Zr": {"I": "5/2", "γ/2π_MHz/T": -3.975, "Q_barn": -0.176, "natural_abundance_percent": 11.22, "tests_on_radicals": {"with pure d spin": {"all_electron_a_in_HSE06_MHz": 241, "VASP's_error_percent": {"HSE06": 16, "r²SCAN": 58}}, "with s-like spin": {"all_electron_a_in_HSE06_MHz": -255, "VASP's_error_percent": {"HSE06": -12, "r²SCAN": -9, "PBEsol": -10}}, "VASP's_error_in_b_in_HSE06_percent": 0}}}, "about_the_shells": "No symmetry was imposed on the runs. The approximate point group has those of the crystal's operations that keep the nearby atoms within 0.07 Å (0.2 Å in a flexible network, if its bonds match), and the main spins and their couplings within 15%, in HSE06 or on a mesh if one was run. Spins and tensors are averaged over it, since the supercell and its k-point often have less symmetry than the defect. Where they split like nuclei by more than that, the group found is too low. A shell is the nuclei of one element that lie about as far from the defect's middle and whose principal values match within about 5% of the largest, by symmetry or by chance. Its values are their mean, and its place, neighbours and axis are those of one of them. Only the defect's own atoms, those with the most spin and the most strongly coupled are given, and none that lies nearly as close to the defect's image in the next cell. The values are for one frozen structure, whose spin can be gathered on fewer atoms than ESR finds. A real centre that hops or tunnels between like distortions shows their average, and one on another of the host's sites may differ.", "approximate_point_group": "C1", "shells": [{"nucleus": "⁷Li", "count": 1, "role": "the defect's own", "place_Å": "0.00 0.00 0.00", "from_the_nearest_atom_with_the_most_spin_Å": 2.18, "neighbours": "5 O at 1.93 to 2.29 Å", "spin_on_each_atom": {"HSE06": -0.003, "DD-PBE0": -0.003, "r²SCAN": -0.004, "PBEsol": -0.003}, "isotropic_a_MHz": {"HSE06": -1.72, "DD-PBE0": -1.7, "PBEsol": -1.51}, "axial_b_MHz": {"HSE06": 2.2, "DD-PBE0": 2.15, "r²SCAN": 2.01, "PBEsol": 1.58}, "principal_values_in_HSE06_MHz": [-4.07, -3.76, 2.67], "axis_of_b_in_HSE06": "-0.50 0.77 0.40", "quadrupole_coupling_eQVzz/h_MHz": {"HSE06": -0.08, "DD-PBE0": -0.08, "r²SCAN": -0.08, "PBEsol": -0.07}}, {"nucleus": "¹⁷O", "count": 1, "role": "the one with the most spin in HSE06", "place_Å": "-1.10 1.66 0.89", "neighbours": "2 Zr at 2.17 to 2.23 Å and 1 Li at 2.18 Å", "spin_on_each_atom": {"HSE06": 0.9, "DD-PBE0": 0.884, "r²SCAN": 0.836, "PBEsol": 0.681}, "spin_in_its_sphere_in_HSE06": {"s": 0.012, "p": 0.701}, "isotropic_a_MHz": {"HSE06": -40.7, "DD-PBE0": -37.8, "r²SCAN": -91.0, "PBEsol": -21.6}, "core's_part_of_a_in_HSE06_MHz": 111, "axial_b_MHz": {"HSE06": -130, "DD-PBE0": -128, "r²SCAN": -123, "PBEsol": -97.8}, "principal_values_in_HSE06_MHz": [-301, 89.7, 89.0], "axis_of_b_in_HSE06": "0.53 0.63 -0.57", "quadrupole_coupling_eQVzz/h_MHz": {"HSE06": -15.7, "DD-PBE0": -15.5, "r²SCAN": -14.6, "PBEsol": -11.3}, "η_in_HSE06": 0.08}, {"nucleus": "¹⁷O", "count": 1, "place_Å": "-1.50 0.90 3.47", "from_the_nearest_atom_with_the_most_spin_Å": 2.72, "neighbours": "3 Zr at 2.05 to 2.20 Å", "spin_on_each_atom": {"HSE06": 0.041, "DD-PBE0": 0.045, "r²SCAN": 0.054, "PBEsol": 0.073}, "spin_in_its_sphere_in_HSE06": {"s": 0.002, "p": 0.037}, "isotropic_a_MHz": {"HSE06": -10.1, "DD-PBE0": -9.74, "r²SCAN": -12.8, "PBEsol": -7.5}, "core's_part_of_a_in_HSE06_MHz": 6.08, "axial_b_MHz": {"HSE06": -7.38, "DD-PBE0": -7.98, "r²SCAN": -9.49, "PBEsol": -11.6}, "principal_values_in_HSE06_MHz": [-24.8, -2.87, -2.51], "axis_of_b_in_HSE06": "-0.13 0.04 0.99", "quadrupole_coupling_eQVzz/h_MHz": {"HSE06": -1.12, "DD-PBE0": -1.16, "r²SCAN": -1.24, "PBEsol": -1.38}, "η_in_HSE06": 0.96}, {"nucleus": "¹⁷O", "count": 1, "place_Å": "-1.57 4.26 -0.16", "from_the_nearest_atom_with_the_most_spin_Å": 2.85, "neighbours": "3 Zr at 2.03 to 2.18 Å", "spin_on_each_atom": {"HSE06": 0.03, "DD-PBE0": 0.033, "r²SCAN": 0.041, "PBEsol": 0.056}, "spin_in_its_sphere_in_HSE06": {"s": 0.001, "p": 0.027}, "isotropic_a_MHz": {"HSE06": -5.71, "DD-PBE0": -5.47, "r²SCAN": -7.8, "PBEsol": -4.02}, "core's_part_of_a_in_HSE06_MHz": 4.52, "axial_b_MHz": {"HSE06": -5.51, "DD-PBE0": -5.96, "r²SCAN": -7.13, "PBEsol": -8.95}, "principal_values_in_HSE06_MHz": [-16.7, -0.39, -0.03], "axis_of_b_in_HSE06": "-0.45 0.89 -0.04", "quadrupole_coupling_eQVzz/h_MHz": {"HSE06": -0.93, "DD-PBE0": -0.94, "r²SCAN": -1.03, "PBEsol": -1.12}, "η_in_HSE06": 0.46}, {"nucleus": "⁹¹Zr", "count": 1, "place_Å": "-2.87 2.88 0.58", "from_the_nearest_atom_with_the_most_spin_Å": 2.17, "neighbours": "7 O at 2.03 to 2.25 Å", "spin_on_each_atom": {"HSE06": -0.013, "DD-PBE0": -0.013, "r²SCAN": -0.015, "PBEsol": -0.014}, "spin_in_its_sphere_in_HSE06": {"s": -0.003, "p": -0.001, "d": -0.011}, "isotropic_a_MHz": {"HSE06": 12.7, "DD-PBE0": 11.6, "r²SCAN": 12.3, "PBEsol": 9.53}, "axial_b_MHz": {"HSE06": 0.73, "DD-PBE0": 0.69, "r²SCAN": 0.69, "PBEsol": 0.48}, "principal_values_in_HSE06_MHz": [14.2, 12.1, 11.9], "axis_of_b_in_HSE06": "0.82 -0.57 -0.09", "quadrupole_coupling_eQVzz/h_MHz": {"HSE06": 12.9, "DD-PBE0": 12.6, "r²SCAN": 11.7, "PBEsol": 9.17}, "η_in_HSE06": 0.91}, {"nucleus": "⁹¹Zr", "count": 1, "place_Å": "-0.25 2.39 2.82", "from_the_nearest_atom_with_the_most_spin_Å": 2.23, "neighbours": "7 O at 2.05 to 2.25 Å", "spin_on_each_atom": {"HSE06": -0.013, "DD-PBE0": -0.013, "r²SCAN": -0.014, "PBEsol": -0.013}, "spin_in_its_sphere_in_HSE06": {"s": -0.003, "p": -0.001, "d": -0.01}, "isotropic_a_MHz": {"HSE06": 10.7, "DD-PBE0": 10.8, "r²SCAN": 10.8, "PBEsol": 8.82}, "axial_b_MHz": {"HSE06": 0.56, "DD-PBE0": 0.52, "r²SCAN": 0.54, "PBEsol": 0.35}, "principal_values_in_HSE06_MHz": [11.8, 10.4, 9.85], "axis_of_b_in_HSE06": "0.30 0.44 0.85", "quadrupole_coupling_eQVzz/h_MHz": {"HSE06": -26.4, "DD-PBE0": -26.2, "r²SCAN": -25.5, "PBEsol": -24.3}, "η_in_HSE06": 0.16}, {"nucleus": "¹⁷O", "count": 1, "place_Å": "-0.67 0.95 -1.81", "from_the_nearest_atom_with_the_most_spin_Å": 2.82, "neighbours": "2 Zr at 1.96 to 1.99 Å and 1 Li at 2.15 Å", "spin_on_each_atom": {"HSE06": 0.016, "DD-PBE0": 0.019, "r²SCAN": 0.029, "PBEsol": 0.054}, "spin_in_its_sphere_in_HSE06": {"p": 0.015}, "isotropic_a_MHz": {"HSE06": -3.01, "DD-PBE0": -3.09, "r²SCAN": -5.21, "PBEsol": -3.81}, "core's_part_of_a_in_HSE06_MHz": 2.41, "axial_b_MHz": {"HSE06": -3.15, "DD-PBE0": -3.59, "r²SCAN": -5.17, "PBEsol": -8.61}, "principal_values_in_HSE06_MHz": [-9.32, 0.19, 0.09], "axis_of_b_in_HSE06": "-0.12 0.40 0.91", "quadrupole_coupling_eQVzz/h_MHz": {"HSE06": 1.24, "DD-PBE0": 1.22, "r²SCAN": 1.25, "PBEsol": 1.22}, "η_in_HSE06": 0.47}, {"nucleus": "⁹¹Zr", "count": 1, "place_Å": "-0.74 0.21 5.42", "from_the_nearest_atom_with_the_most_spin_Å": 4.77, "neighbours": "7 O at 2.05 to 2.27 Å", "spin_on_each_atom": {"HSE06": 0.001, "DD-PBE0": 0.001, "r²SCAN": 0.001, "PBEsol": 0.001}, "isotropic_a_MHz": {"HSE06": -1.12, "DD-PBE0": -1.14, "r²SCAN": -1.31, "PBEsol": -0.21}, "axial_b_MHz": {"HSE06": -0.66, "DD-PBE0": -0.71, "r²SCAN": -0.84, "PBEsol": -0.95}, "principal_values_in_HSE06_MHz": [-2.45, -0.49, -0.44], "axis_of_b_in_HSE06": "0.44 -0.41 0.80", "quadrupole_coupling_eQVzz/h_MHz": {"HSE06": -25.7, "DD-PBE0": -25.7, "r²SCAN": -25.4, "PBEsol": -25.3}, "η_in_HSE06": 0.4}], "agreement_between_methods": {"about": "Each is against HSE06. The overlap is 1 − Σ|s − s′|/Σ(|s| + |s′|) over all atoms, and is 1 where their spins are the same. The counts and the mean are over the shells above that have a principal value of 5 MHz or more in HSE06, and the mean is of the changes' sizes, in the principal value whose axis lies nearest to that of HSE06's largest. DD-PBE0 has nearly HSE06's share of exact exchange in this host, so their agreement is little test.", "DD-PBE0": {"overlap_of_the_atoms'_spins": 0.98, "shells_with_the_same_sign_of_a": "6 of 6", "same_strongest_shell": true, "mean_change_in_the_largest_principal_value_percent": 5}, "r²SCAN": {"overlap_of_the_atoms'_spins": 0.93, "shells_with_the_same_sign_of_a": "6 of 6", "same_strongest_shell": true, "mean_change_in_the_largest_principal_value_percent": 24}, "PBEsol": {"overlap_of_the_atoms'_spins": 0.79, "shells_with_the_same_sign_of_a": "6 of 6", "same_strongest_shell": true, "mean_change_in_the_largest_principal_value_percent": 42}}, "host_crystal": {"space_group": "P2_1/c", "primitive_cell_Å": ["5.1534 0.0000 -0.0098", "0.0000 5.2249 0.0000", "-0.8617 0.0000 5.2606"], "supercell_matrix": [[-1, -2, -1], [1, -2, 1], [-2, 1, 1]], "nearest_image_Å": 12.5}, "run_times": ["a rough start in PBEsol or PBEsol+U, an HSE06 relaxation, and the couplings in HSE06 and then in the three other methods, in VASP (144 atoms): 10,351 s on 16 vCPUs (AMD EPYC)."]}